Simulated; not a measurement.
{"formula": "EuIn4", "space_group": "C2/m", "property": "plasma frequency and Fermi velocity", "method": {"name": "r²SCAN", "program": "The DFT code and BoltzTraP2 26.3.1", "known_error": "In our tests on 28 metals, its plasma frequencies missed the measured ones by 13% in the median and were mostly too high, most of all in the magnets Fe and FeSn, at 1.7 and 2.6 times the measured."}, "notes": ["BoltzTraP2 interpolated the bands from 5056 irreducible k-points. The sums over the Fermi surface are at 300 K, without spin–orbit coupling. The plasma frequency is Drude's, unscreened. All electrons are taken to have one mean free path λ, which isn't calculated. Correlations that make electrons heavier are left out.", "These are the figures of the magnetic order that is given, and can change much with that order.", "The remaining notes are on the crystal's structure and ground state.", "r²SCAN puts Eu's filled 4f levels too high, which narrows the gap of a compound of divalent Eu or closes it, and its volume can be 5% too small.", "r²SCAN can choose the wrong magnetic order in a metal."], "caution": "The crystal's structure or ground state is in some doubt; see the notes after the results.", "structure": {"cell": {"a": 12.458, "b": 4.905, "c": 9.81, "beta": 111.87}, "sites": [["Eu", "4i", 0.1452, 0, 0.1967], ["In", "4i", 0.1727, 0, 0.8547], ["In", "4i", 0.177, 0, 0.5549], ["In", "4i", 0.4264, 0, 0.0846], ["In", "4i", 0.4393, 0, 0.599]], "relaxed_in": "r²SCAN", "starting_structure": "a measured one from the Crystallography Open Database"}, "values": {"plasma_frequency_eV": 3.18, "rms_fermi_velocity_1e5_m_per_s": 5.41, "resistivity_times_mean_free_path_1e-16_ohm_m2": 28.2, "lowest_plasma_frequency_eV": 3.01, "highest_plasma_frequency_eV": 3.39, "resistivity_times_mean_free_path_along_best_axis_1e-16_ohm_m2": 25.5, "resistivity_times_mean_free_path_along_worst_axis_1e-16_ohm_m2": 30.4, "spin_polarisation_of_current_percent": 2}, "ground_state": {"method": "r²SCAN", "program": "dft", "energy_above_hull_meV_per_atom": 0, "magnetic_order": "ferromagnetic", "kind_of_order_is_decided_in_this_method": false}, "notes_on_the_results": {"notes": ["The plasma frequency is 3.39 eV along b, 3.11 at 19° from c and 3.01 at 19° from the normal to the bc plane, with a root mean square of 3.18.", "The resistivity times λ is 25.5 × 10⁻¹⁶ Ω m² along b, 29.2 at 2° from [10−1] and 30.4 at 13° from [101], with a harmonic mean of 28.2.", "The mean plasma frequency is 2.26 eV for the majority spin and 2.23 eV for the minority spin, which add in squares. In these sums the two spins have 0.22 and 0.14 states per eV and atom, with root-mean-square velocities of 4.93 and 6.09 × 10⁵ m/s. With one relaxation time, the current's spin polarisation is 2%, in favour of the majority spin.", "The remaining notes are on the crystal's structure and ground state.", "Learned potentials relaxed some other structures of this formula and put them higher, and DFT didn't calculate them, so one may still be lower.", "The magnetic order is undecided, since the lowest states are too close to rank with confidence."]}, "run_times": {"this_property": ["r²SCAN single point with band energies, 18 runs (10 atoms, 384 k-points, spin-polarised): from 26 s (bands at 82 k-points) to 83 s (bands at 563 k-points) on 16 vCPUs (AMD EPYC), summing to 19 min.", "BoltzTraP2, band interpolation and Boltzmann transport, 4 runs (10 atoms): from 5 s (15 bands, 82 irreducible k-points) to 23 s (17 bands, 1,691 irreducible k-points) on 4 vCPUs (AMD EPYC), summing to 48 s.", "BoltzTraP2, band interpolation and Boltzmann transport (10 atoms, 17 bands, 5,056 irreducible k-points): 2.0 min on 32 vCPUs (AMD EPYC).", "Together these used 6.2 vCPU-hours."]}}